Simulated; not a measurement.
{"formula": "BaAu3Zn2", "space_group": "Cmcm", "property": "Bader charges", "method": {"name": "r²SCAN, with Bader's analysis of the density", "program": "our DFT code", "known_error": "In our tests on over 100 crystals, our DFT code's and VASP's mean charges of an element differed by 0.01 e in the median, and by about 0.3 e at most, in perchlorates, where our DFT code's match a calculation with all the electrons."}, "notes": ["Sites are numbered by element in the order of the structure's list, and are given only where an element's atoms differ by 0.05 e or more.", "A Bader charge is not an oxidation state: in a salt it's usually smaller, and in an alloy it also counts how the atoms share the space.", "Our own script averages the atoms' charges, and gives any maximum of the density on a bond between two like atoms of a non-metal or metalloid to those atoms.", "Electrons between the atoms, as in an electride, count as an atom's unless the density has a maximum there.", "The values leave out spin–orbit coupling."], "values": {"mean_charges_e": {"Ba": 1.37, "Au": -0.74, "Zn": 0.43}, "charges_of_unlike_sites_e": {"Au1": -0.66, "Au2": -0.78}, "mean_basin_volumes_Å3": {"Ba": 27.0, "Au": 25.2, "Zn": 13.8}}, "structure": {"cell": {"a": 10.968, "b": 8.642, "c": 5.489}, "sites": [["Ba", "4c", 0, 0.178, 0.25], ["Au", "4c", 0, 0.5724, 0.25], ["Au", "8g", 0.1918, 0.7842, 0.25], ["Zn", "8e", 0.2972, 0, 0]], "relaxed_in": "r²SCAN", "starting_structure": "a calculated one from the Open Quantum Materials Database"}, "ground_state": {"method": "r²SCAN", "program": "our DFT code", "energy_above_hull_meV_per_atom": 0, "magnetic_order": "none"}, "run_times": {"this_property": ["Our DFT code, r²SCAN single point with Bader charges (12 atoms, 360 k-points): 19 s on 16 vCPUs (AMD EPYC)."]}}